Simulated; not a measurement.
{"formula": "LiGaSi", "space_group": "F-43m", "property": "band gap", "method": {"name": "HSE06, without phonons or spin–orbit coupling, but for the values that name the coupling", "program": "dft"}, "notes": ["HSE06's band edges were sought on its k-mesh, at points where the ground state's bands lie at or near their edges, and where its own levels pointed to a narrower gap. So a place that symmetry doesn't fix is usually taken from those bands, and is only rough.", "Coordinates of k are in the reciprocal axes of the conventional cell.", "The remaining notes are on the crystal's structure and ground state.", "A real form can lie above another if it is made at high pressure or temperature. DFT can also misrank two forms, as r²SCAN puts rutile above anatase, and hcp Co above bcc."], "values": {"band_gap_eV": 0.55, "gap_type": "indirect", "valence_top_at": "Γ", "conduction_bottom_at": "X", "least_direct_gap_eV": 2.14, "least_direct_gap_at": "near k = (0.06, 0.05, 0)", "band_gap_with_spin_orbit_eV": 0.52}, "structure": {"cell": {"a": 5.828}, "sites": [["Li", "4a", 0, 0, 0], ["Ga", "4c", 0.25, 0.25, 0.25], ["Si", "4b", 0.5, 0.5, 0.5]], "relaxed_in": "r²SCAN", "starting_structure": "a calculated one from the Materials Project"}, "ground_state": {"method": "r²SCAN", "program": "dft", "energy_above_hull_meV_per_atom": 44, "band_gap_eV": 0.32, "magnetic_order": "none"}, "notes_on_the_results": {"notes": ["The gap with spin–orbit coupling is HSE06's, less the 0.03 eV that the coupling takes from the gap in r²SCAN on this structure.", "The remaining notes are on the crystal's structure and ground state.", "Another structure of this formula, one built by analogy with a form of LiGaGe, in space group P6_3mc, lies 37 meV per atom below the crystal."], "on_the_method": {"known_error": "In our tests on 27 semiconductors to which it gave under 1 eV, HSE06 missed the measured gap by 0.2 eV on average."}}, "run_times": {"this_property": ["HSE06 single point with band energies (3 atoms, 7×7×7 k-mesh, bands at 6 k-points): 16 s on 16 vCPUs (AMD EPYC).", "r²SCAN+SOC single point with band energies (3 atoms, 7×7×7 k-mesh, with a search for the band edges over many further k-points): 6 s on 4 vCPUs (AMD EPYC).", "Together these used 4.7 vCPU-minutes.", "Of these, the runs added for a study of the band edges with spin–orbit coupling (methods run: r²SCAN+SOC) used 24 vCPU-seconds.", "A calculation may also rest on runs that weren't added for it."]}}